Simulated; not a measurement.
{"formula": "NbNi2Pd3", "space_group": "Cmmm", "property": "plasma frequency and Fermi velocity", "method": {"name": "r²SCAN", "program": "The DFT code and BoltzTraP2 26.3.1", "known_error": "In our tests on 28 metals, its plasma frequencies missed the measured ones by 13% in the median and were mostly too high, most of all in the magnets Fe and FeSn, at 1.7 and 2.6 times the measured."}, "notes": ["BoltzTraP2 interpolated the bands from 2621 irreducible k-points. The sums over the Fermi surface are at 300 K, without spin–orbit coupling. The plasma frequency is Drude's, unscreened. All electrons are taken to have one mean free path λ, which isn't calculated. Correlations that make electrons heavier are left out."], "values": {"plasma_frequency_eV": 3.53, "rms_fermi_velocity_1e5_m_per_s": 3.0, "resistivity_times_mean_free_path_1e-16_ohm_m2": 13.9, "lowest_plasma_frequency_eV": 2.59, "highest_plasma_frequency_eV": 4.0, "resistivity_times_mean_free_path_along_best_axis_1e-16_ohm_m2": 11.5, "resistivity_times_mean_free_path_along_worst_axis_1e-16_ohm_m2": 23.4}, "structure": {"cell": {"a": 3.85, "b": 11.316, "c": 3.813}, "sites": [["Nb", "2a", 0, 0, 0], ["Ni", "4i", 0, 0.3397, 0], ["Pd", "2c", 0.5, 0, 0.5], ["Pd", "4j", 0, 0.1695, 0.5]], "relaxed_in": "r²SCAN", "starting_structure": "a calculated one from the Alexandria database"}, "ground_state": {"method": "r²SCAN", "program": "dft", "energy_above_hull_meV_per_atom": 115, "magnetic_order": "none"}, "notes_on_the_results": {"notes": ["The plasma frequency is 4.00 eV along a, 3.84 along c and 2.59 along b, with a root mean square of 3.53. On their own k-mesh, these sums have 0.73 states per eV and atom at the Fermi level.", "The resistivity times λ is 11.5 × 10⁻¹⁶ Ω m² along a, 11.5 along c and 23.4 along b, with a harmonic mean of 13.9."]}, "run_times": {"this_property": ["r²SCAN single point with band energies, 5 runs (6 atoms, 540 k-points): from 21 s (bands at 156 k-points) to 43 s (bands at 320 k-points) on 4 vCPUs (Intel Xeon), summing to 2.3 min.", "r²SCAN single point with band energies, 3 runs (6 atoms, 540 k-points): from 10 s (bands at 1,311 k-points) to 23 s (bands at 1,017 k-points) on 16 vCPUs, summing to 43 s.", "BoltzTraP2, band interpolation and Boltzmann transport, 4 runs (6 atoms, 6 bands): from 5 s (375 irreducible k-points) to 42 s (2,621 irreducible k-points) on 4 vCPUs (Intel Xeon), summing to 61 s.", "Together these used 25 vCPU-minutes."]}}